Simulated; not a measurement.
{"formula": "La2YAu", "space_group": "Imm2", "property": "relaxed structure and formation energy", "method": {"name": "r²SCAN", "program": "our DFT code", "known_error": "On alloys and other crystals with few anions or none in our tests, it missed measured formation enthalpies by 0.05 eV per atom and volumes by 1.5% on average. Its competing phases and elements may have used any of our builds. Put on one zero, their energies agreed within 0.13 meV per atom in nine of ten, but about one magnetic run in fifty ended in another state."}, "notes": ["A learned potential took the relaxation's first steps, and DFT finished it. No distortion of lower symmetry was looked for, except any that an order of spins or orbitals brings, so the crystal may be unstable against one.", "The values with spin–orbit coupling rest on a further run, with no atom moved. All the others leave it out. In our tests on six compounds, our DFT code and VASP differed by 0.01 eV per atom on average in the coupling's effect on the formation energy.", "The hull is built from a list of measured and predicted phases of these elements, in the same method. Most of those were relaxed by a learned potential and then loosely by DFT, which in a few left the potential's cell as it was.", "In our tests the cohesive energies of 22 transition metals missed by 0.4 eV per atom on average, and a compound carries its elements' errors in proportion.", "The states at the Fermi level are averaged over about 0.1 eV.", "A label such as La1 counts that element's sites, in the structure's order.", "The formation energy is relative to double hcp La, hcp Y (ferromagnetic in r²SCAN, unlike the real metal; the moments lower that metal by about 40 meV per Y atom) and fcc Au.", "Our list of phases has no other structure of this formula, so none was compared."], "structure": {"cell": {"a": 3.82, "b": 5.564, "c": 11.737}, "sites": [["La", "2a", 0, 0, 0], ["La", "2b", 0, 0.5, 0.2032], ["Y", "2a", 0, 0, 0.409], ["Au", "2b", 0, 0.5, 0.7193]], "relaxed_in": "r²SCAN", "before_relaxation": {"source": "a calculated one from the Alexandria database", "space_group": "Cm", "cell": {"a": 12.845, "b": 3.803, "c": 5.608, "beta": 115.71}, "sites": [["La", "2a", 0, 0, 0], ["La", "2a", 0.2095, 0, 0.7152], ["Y", "2a", 0.4197, 0, 0.4198], ["Au", "2a", 0.7227, 0, 0.2369]]}}, "values": {"formation_energy_eV_per_atom": -0.402, "energy_above_hull_meV_per_atom": 101, "cohesive_energy_eV_per_atom": 4.25, "band_gap_eV": 0.0, "states_at_fermi_level_per_eV_per_atom": 1.12, "unenhanced_sommerfeld_coefficient_mJ_per_K2_per_mol_of_atoms": 2.64, "density_g_per_cm3": 7.5, "volume_Å3_per_atom": 31.19, "magnetic_order": "none", "formation_energy_with_spin_orbit_eV_per_atom": -0.416, "band_gap_with_spin_orbit_eV": 0.0, "states_at_fermi_level_with_spin_orbit_per_eV_per_atom": 1.09, "dimensions_of_bonding": 3, "is_polar": true, "nearest_neighbours_Å": {"Y–Au": 2.93, "La–Au": 3.21}, "neighbours": {"La1": "2 Au at 3.21 Å (73° apart), 4 Y at 3.54 Å and 6 La (2 at 3.66, 2 at 3.82 and 2 at 3.97 Å)", "La2": "4 Au at 3.38 Å, 6 La (2 at 3.66, 2 at 3.82 and 2 at 3.97 Å) and 4 Y (2 at 3.68 and 2 at 3.95 Å)", "Y": "2 Au at 2.93 Å (81° apart), 8 La (4 at 3.54, 2 at 3.68 and 2 at 3.95 Å) and 2 Y at 3.82 Å [distorted anticuboctahedron]", "Au": "2 Y at 2.93 Å and 6 La (2 at 3.21 and 4 at 3.38 Å)"}, "shortest_distances_of_other_pairs_Å": {"Au–Au": 3.82}, "lowest_mixture_of_other_formulas": [{"formula": "La2Au", "space_group": "Pnma", "share_of_atoms": 0.375, "formation_energy_eV_per_atom": -0.632, "structure_is_from": "the Materials Project"}, {"formula": "Y2Au", "space_group": "Pnma", "share_of_atoms": 0.375, "formation_energy_eV_per_atom": -0.709, "structure_is_from": "the Materials Project"}, {"formula": "La", "share_of_atoms": 0.25}], "energy_above_that_mixture_meV_per_atom": 101}, "notes_on_the_results": {"notes": ["The crystal's relaxation began in space group Cm with 4 atoms in the primitive cell, and ended within 0.03 Å of the higher symmetry of space group Imm2.", "No lower state came from starting with parallel or opposed spins."]}, "run_times": {"relaxation_and_ground_state": ["The learned potential PET-MAD, first guess at the structure, which DFT may not use (4 atoms): 9 s on 4 vCPUs (AMD EPYC).", "Our DFT code, r²SCAN single point, 14 runs: from 13 s (4 atoms, 243 k-points, light settings) to 94 s (8 atoms, 160 k-points, spin-polarised, light settings) on 4 vCPUs (Intel Xeon), summing to 8.6 min.", "Our DFT code, r²SCAN single point, 3 runs (8 atoms, 200 k-points, spin-polarised, light settings): 29 to 35 s each on 16 vCPUs (Intel Xeon), summing to 98 s.", "Our DFT code, r²SCAN relaxation, 2 runs (4 atoms): 19 s (320 k-points, 7 steps) and 41 s (1,728 k-points, 5 steps) on 16 vCPUs (Intel Xeon).", "Our DFT code, r²SCAN single point with band energies (4 atoms, 360 k-points, bands at 307 k-points): 57 s on 4 vCPUs (Intel Xeon).", "Our DFT code, r²SCAN single point with density of states (4 atoms, 1,125 k-points): 53 s on 4 vCPUs (Intel Xeon).", "Our DFT code, r²SCAN+SOC single point with density of states (4 atoms, 1,125 k-points): 69 s on 16 vCPUs (Intel Xeon).", "Together these used 1.7 vCPU-hours."]}}